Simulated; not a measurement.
{"formula": "Zr3Au2Al", "space_group": "Fd-3m", "property": "surface energy and work function", "of": {"face": "(1 1 0)", "terminations": ["Zr2Au2Al, with Au at 1.53 Å beneath it as cut", "Au, with 2 Zr at 0.20 Å beneath it as cut"]}, "method": {"name": "r²SCAN on a slab", "program": "dft", "known_error": "In our r²SCAN tests, work functions were 0.2 eV too low on average and up to 0.7 (37 faces of 16 crystals), and five elements' mean surface energies within 21% of measurement; compounds' are untested."}, "notes": ["The surface stress is rough: in our test on one face of a metal, it went from 0.8 to 1.9 N/m with the mesh and the thickness.", "The cut breaks 18.5 Zr–Zr (3.22 to 3.46 Å), 11.1 Zr–Au (2.87 to 3.06 Å), 7.4 Au–Al (2.71 Å), 5.6 Au–Au (3.06 Å) and 5.6 Zr–Al (3.09 Å) bonds per nm², for the two new faces together.", "The slab's two sides differ, so its energy and stress are their means, and any pair of numbers is in the order of the terminations.", "The slab is bare and stoichiometric. A learned potential (PET-OMat) chose its cut and starting positions, from which r²SCAN relaxed it, with its middle held. A reconstruction may have been missed, and no other thickness was tried.", "The values leave out spin–orbit coupling."], "structure": {"origin_choice": 2, "cell": {"a": 12.363}, "sites": [["Zr", "48f", 0.4271, 0.125, 0.125], ["Au", "32e", 0.2126, 0.2126, 0.2126], ["Al", "16c", 0, 0, 0]], "relaxed_in": "r²SCAN", "starting_structure": "a calculated one from the Materials Project", "slab": {"atoms": 72, "thickness_A": 13.1, "surface_cell": {"a": 8.74, "b": 12.36, "gamma": 90.0}}}, "values": {"mean_surface_energy_J_per_m2": 1.73, "work_function_eV": [3.9, 3.62], "mean_tensile_surface_stress_averaged_over_directions_N_per_m": 1.6, "outer_atoms_move_out_from_slab_middle_A": [{"Zr": -0.13, "Au": -0.08, "Al": -0.12}, {"Au": -0.2}]}, "ground_state": {"method": "r²SCAN", "program": "dft", "energy_above_hull_meV_per_atom": 70, "magnetic_order": "none"}, "notes_on_the_results": {"notes": ["Another cut of this face gives 1.83 J/m², as the mean of its two sides."]}, "run_times": {"this_property": ["The learned potential PET-OMat, first guess at the structure, which DFT may not use (24 atoms): 8 s on 4 vCPUs (Intel Xeon).", "The learned potential PET-OMat, screening and relaxations of candidate slabs, 4 runs: from 70 s (at most 112 atoms, 1 face) to 2.2 min (at most 112 atoms, 6 faces) on 16 vCPUs, summing to 6.5 min.", "r²SCAN relaxation in a fixed cell, 6 runs (cell with vacuum): from 72 s (48 atoms, 25 k-points, 7 steps) to 8.3 min (96 atoms, 15 k-points, 9 steps) on 16 vCPUs (AMD EPYC), summing to 21 min.", "r²SCAN single point, 11 runs: from 43 s (24 atoms, 490 k-points) to 4.5 min (96 atoms, 28 k-points, cell with vacuum) on 16 vCPUs (AMD EPYC), summing to 24 min.", "Together these used 14 vCPU-hours.", "These runs were for 6 cuts of its faces together."]}}